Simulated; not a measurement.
{"formula": "CaAu4Si", "space_group": "Cmcm", "property": "orbital make-up of the electronic states", "method": {"name": "r²SCAN, with Löwdin's projections of the states", "program": "our DFT code", "known_error": "In our tests on 61 crystals, our DFT code and VASP agreed within 0.05 eV on a centre and 1 point on a share nine times in ten, but another choice of orbitals often changes a share by 10 to 60% of itself, and typically moves a centre by 0.1 eV, or by 0.3 for an early metal's d and 0.7 for a metal's p."}, "notes": ["Our DFT code projects the states on free atoms' orbitals, made orthogonal by Löwdin's method, and our own script averages over energy, so counts and shares are approximate.", "A shell's centre is the mean energy of the middle 80% of its filled states, over all its element's atoms, and its marks are the means around their 10% and 90% points. Its count includes its share of the bonds, so a formally empty shell has one too.", "Energies are from the Fermi level, and states are counted down to −12 eV, or −17 for Si 3p. A shell may have gaps between its marks, so its centre is a mean and needn't be a level. Weight in a distant band can pull a mark far out, and the centre too.", "Densities of states are of both spins, and are converged to about 5%, except beside narrow peaks and in dips. Those at the Fermi level are averaged over about 0.1 eV, so beside a steep edge they take in its tail.", "The rest of the states lies in shells that aren't named, such as most elements' outer s, or in no orbital, as between the atoms. Most metals' empty p shells aren't projected on, so their neighbours' counts and shares take in part of that weight.", "The empty d shell of Ca is projected on for the shares, and not for the counts.", "The d shell of Ca is wide enough to take in part of the neighbours' states, so its weight at the Fermi level can be too high.", "These states are calculated without spin–orbit coupling, which would split Au 5d."], "structure": {"cell": {"a": 4.204, "b": 15.858, "c": 6.881}, "sites": [["Ca", "4c", 0, 0.3867, 0.25], ["Au", "4a", 0, 0, 0], ["Au", "4c", 0, 0.5737, 0.25], ["Au", "8f", 0, 0.1799, 0.0463], ["Si", "4c", 0, 0.7368, 0.25]], "relaxed_in": "r²SCAN", "starting_structure": "a calculated one from the Alexandria database"}, "values": {"filled_shells": {"Au 5d": {"electrons_per_atom": 9.7, "centre_eV": -4.78, "lower_mark_eV": -6.5, "upper_mark_eV": -3.0}, "Si 3p": {"electrons_per_atom": 3.3, "centre_eV": -4.17, "lower_mark_eV": -7.5, "upper_mark_eV": -0.5}}, "states_at_the_fermi_level_per_eV_per_atom": 0.36, "mean_states_per_eV_per_atom_in_ranges_from_the_fermi_level": {"−1.5 to 0 eV": 0.36, "−0.3 to 0 eV": 0.3, "0 to 0.3 eV": 0.35, "0 to 1.5 eV": 0.33}, "shares_at_the_fermi_level_percent": {"Si 3p": 27, "Au 5d": 19, "Ca 3d": 16, "the rest": 38}, "states_at_the_fermi_level_per_eV_per_atom_of_its_element": {"Ca 3d": 0.35, "Au 5d": 0.1, "Si 3p": 0.58}}, "ground_state": {"method": "r²SCAN", "program": "our DFT code", "energy_above_hull_meV_per_atom": 81, "magnetic_order": "none"}, "notes_on_the_results": {"notes": ["Within 1.5 eV of the Fermi level the density of states, per eV and atom and averaged over about 0.1 eV, is highest (0.43) at −0.60 eV. Within 1.5 eV of the Fermi level it is lowest (0.25) at +0.65 eV."]}, "run_times": {"this_property": ["Our DFT code, r²SCAN single point with density of states, 2 runs (12 atoms, 405 k-points, 2,560-point k-mesh for the density of states): 92 s to 1.7 min each on 16 vCPUs (Intel Xeon).", "Of these, the runs added for the analysis of the shells (methods run: r²SCAN) used 25 vCPU-minutes.", "Of these, the runs added for the analysis of the Fermi level (methods run: r²SCAN) used 27 vCPU-minutes.", "A calculation may also rest on runs that weren't added for it."]}}